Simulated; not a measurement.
{"material": "amorphous Si₈₇Al₇Ca₆ oxynitride with 76% N", "family": "silicate glasses and oxynitrides", "design": {"base": "Si", "second": "Al", "second_percent": 7, "third": "Ca", "third_percent": 6, "fourth": null, "fourth_percent": 0, "nitrogen": 76}, "nominal_atomic_percent": {"Al": 2.94, "Ca": 2.52, "N": 44.07, "O": 13.92, "Si": 36.55}, "method": "One cell of this glass, which learned potentials quenched from the melt and DFT then relaxed. One cell's values scatter about the glass's. Springs kept the hot anions from pairing. So fast a quench leaves more disorder than a real glass has, and the composition may really crystallise or unmix. VASP then calculated the cells in r²SCAN+rVV10 at one k-point, without spin. A cell counts as relaxed if no force is over 0.15 eV/Å. A learned potential proposes how the ions follow a strain or a field, and directions in which it slides are pinned. That can leave one cell's modulus a fifth too high. The moduli are Voigt's averages, an upper bound. Neighbours are counted within 1.32 times the cation's usual distance to its three nearest anions, and their means are over the cations. The mean bond length averages each kind of bond's median. The formation energy is from the elements' crystals and molecules, whose runs had their own cutoff and k-meshes, with no correction. The electrons' responses are plain r²SCAN's. The spectrum is of independent electrons on a finer mesh, with the empty bands raised by HSE06's shift. Tauc's line is fitted where α is 30,000 to 200,000 per cm, and no gap is given where it ends well below the cells' lowest transitions. The index is at 633 nm, from ε∞ in a finite field, with that spectrum's dispersion.", "check_against_measurements": {"summary": "Against measurements on dense films and bulk glasses of oxides and oxynitrides, this method's mean error, and its root-mean-square error in a change, were: density 1% low and 5% (45 cases); Young's modulus 18% low and 21% (29 cases); index 1% high and 3% (34 cases); dielectric constant κ 3% low and 37% (76 cases); Tauc gap 13% low and 23% (31 cases, and 1 with no value). Over amorphous materials of all sorts, they were 1% high and 2% for 50 bond lengths, and 1% high and 13% for 53 coordination numbers. No formation energy or thermal conductivity was compared.", "properties": {"density": {"bar": "met", "least_change_taken_as_resolved": "12%"}, "Young's modulus": {"bar": "missed, with an error in a change of 21% (23% among films), against a bar of 11% and 64% for predicting no change", "least_change_taken_as_resolved": "26%"}, "refractive index": {"bar": "missed, with an error in a change of 4.1% among films, against a bar of 3.5% and 19% for predicting no change", "least_change_taken_as_resolved": "7%"}, "dielectric constant κ": {"bar": "missed, with an error in a change of 37% (45% among films), against a bar of 15% and 90% for predicting no change", "least_change_taken_as_resolved": "45%"}, "Tauc gap": {"bar": "missed, with an error in a change of 23%, against a bar of 9% and 39% for predicting no change", "least_change_taken_as_resolved": "26%"}, "mean bond length": {"bar": "missed, with an error in a change of 2.7% among films, against a bar of 2% and 22% for predicting no change", "least_change_taken_as_resolved": "4%"}, "mean coordination number": {"bar": "missed, with an error in a change of 13% (15% among films), against a bar of 10% and 69% for predicting no change", "least_change_taken_as_resolved": "17%"}}}, "atoms_in_the_cell": {"Al": 3, "Ca": 3, "N": 45, "O": 14, "Si": 37}, "density_g_per_cm3": 3.026, "youngs_modulus_gpa": 181.497, "mean_coordination": 4.186, "mean_bond_length_angstrom": 1.816, "formation_energy_ev_per_atom": -1.515, "bulk_modulus_gpa": 132.991, "shear_modulus_gpa": 71.313, "failures": [], "structure_from_the_learned_potential": {"cubic_cell_side_angstrom": 10.494, "positions_angstrom": {"Al": [[4.589, 1.279, 9.661], [9.709, 4.637, 6.755], [8.863, 9.078, 0.219]], "Ca": [[5.763, 8.22, 9.324], [5.104, 4.373, 9.235], [2.038, 7.988, 3.402]], "N": [[10.177, 0.279, 5.957], [5.856, 6.914, 5.929], [1.366, 6.666, 0.397], [0.289, 6.375, 3.023], [9.95, 4.975, 4.992], [9.424, 7.887, 1.596], [9.589, 0.15, 1.066], [5.171, 4.197, 3.311], [3.782, 3.039, 6.439], [9.42, 5.205, 0.837], [1.385, 7.182, 8.2], [6.257, 4.047, 7.298], [1.741, 9.362, 1.476], [3.232, 2.257, 2.585], [6.772, 2.199, 5.14], [7.735, 4.345, 3.201], [7.118, 1.17, 7.342], [10.188, 8.426, 9.547], [9.557, 5.736, 8.383], [3.503, 8.356, 5.092], [3.998, 0.557, 8.042], [1.08, 1.64, 0.643], [3.866, 0.071, 3.387], [2.356, 4.634, 9.089], [2.835, 8.967, 9.682], [6.114, 6.66, 1.907], [7.608, 9.402, 5.784], [10.43, 3.335, 9.509], [0.937, 0.716, 3.288], [7.26, 9.447, 1.502], [2.412, 4.249, 1.414], [6.206, 1.782, 2.306], [1.205, 4.379, 6.955], [4.467, 8.395, 1.425], [2.231, 4.384, 4.255], [4.237, 0.367, 0.704], [8.609, 2.589, 1.02], [2.457, 0.958, 5.525], [8.578, 0.706, 3.664], [10.08, 8.918, 4.302], [6.424, 1.666, 9.871], [6.364, 4.163, 0.742], [3.304, 5.837, 6.572], [5.917, 8.805, 3.842], [8.096, 7.072, 4.104]], "O": [[10.449, 3.67, 2.79], [1.302, 1.822, 7.829], [7.964, 5.538, 6.166], [3.972, 6.062, 0.097], [6.35, 6.349, 8.496], [5.141, 0.19, 5.673], [7.589, 9.615, 9.311], [4.16, 8.295, 7.594], [1.723, 9.761, 7.389], [9.104, 1.192, 9.221], [9.56, 7.964, 6.859], [3.511, 6.09, 2.701], [3.596, 2.639, 10.226], [8.843, 3.152, 6.911]], "Si": [[6.847, 0.515, 5.804], [6.096, 8.439, 2.189], [2.441, 5.359, 0.147], [8.406, 5.461, 4.584], [10.42, 6.555, 1.34], [8.195, 0.209, 2.162], [7.568, 0.729, 8.929], [1.26, 3.355, 8.388], [3.166, 9.535, 8.104], [2.51, 1.077, 3.811], [0.761, 0.221, 1.603], [4.526, 9.516, 4.521], [1.365, 8.028, 9.775], [2.792, 4.249, 5.909], [10.079, 0.224, 4.19], [3.395, 4.315, 2.925], [2.068, 5.738, 7.753], [0.598, 4.823, 3.798], [6.861, 2.566, 0.752], [1.184, 0.633, 6.677], [9.9, 1.844, 0.002], [4.173, 7.306, 6.21], [6.536, 5.671, 7.04], [10.153, 7.36, 8.227], [4.576, 1.098, 2.193], [6.379, 2.936, 3.679], [6.88, 7.983, 4.99], [2.491, 2.593, 0.964], [9.345, 9.221, 5.891], [3.859, 1.408, 6.515], [9.073, 3.91, 1.98], [7.262, 2.835, 6.764], [6.333, 4.991, 2.192], [3.271, 9.478, 0.775], [9.675, 4.791, 9.725], [4.435, 6.724, 1.533], [9.495, 7.684, 3.28]]}}, "structure_relaxed_by_dft": {"cubic_cell_side_angstrom": 10.475, "positions_angstrom": {"Al": [[4.587, 1.273, 9.634], [9.69, 4.616, 6.741], [8.85, 9.077, 0.216]], "Ca": [[5.754, 8.2, 9.34], [5.086, 4.379, 9.219], [2.025, 7.991, 3.416]], "N": [[10.156, 0.274, 5.966], [5.845, 6.879, 5.911], [1.37, 6.669, 0.396], [0.289, 6.368, 3.014], [9.949, 4.987, 4.992], [9.417, 7.898, 1.595], [9.554, 0.184, 1.073], [5.161, 4.195, 3.285], [3.83, 3.015, 6.401], [9.405, 5.215, 0.834], [1.362, 7.144, 8.168], [6.268, 4.032, 7.323], [1.734, 9.376, 1.515], [3.231, 2.254, 2.575], [6.759, 2.202, 5.118], [7.73, 4.354, 3.19], [7.112, 1.155, 7.311], [10.159, 8.407, 9.516], [9.515, 5.71, 8.358], [3.496, 8.334, 5.097], [4.001, 0.535, 8.027], [1.081, 1.643, 0.632], [3.859, 0.072, 3.389], [2.328, 4.618, 9.088], [2.806, 8.955, 9.673], [6.1, 6.659, 1.894], [7.596, 9.37, 5.786], [10.393, 3.328, 9.485], [0.916, 0.759, 3.296], [7.236, 9.438, 1.494], [2.411, 4.245, 1.409], [6.198, 1.783, 2.291], [1.216, 4.344, 6.931], [4.44, 8.393, 1.438], [2.235, 4.366, 4.251], [4.232, 0.364, 0.698], [8.593, 2.614, 0.997], [2.451, 0.948, 5.525], [8.54, 0.69, 3.675], [10.066, 8.908, 4.303], [6.42, 1.662, 9.838], [6.347, 4.167, 0.729], [3.31, 5.804, 6.566], [5.914, 8.791, 3.844], [8.084, 7.061, 4.1]], "O": [[10.435, 3.674, 2.785], [1.324, 1.801, 7.845], [7.951, 5.512, 6.155], [3.966, 6.062, 0.088], [6.332, 6.354, 8.482], [5.136, 0.192, 5.654], [7.573, 9.591, 9.294], [4.148, 8.246, 7.6], [1.723, 9.723, 7.371], [9.099, 1.174, 9.193], [9.534, 7.919, 6.827], [3.493, 6.084, 2.693], [3.601, 2.636, 10.198], [8.84, 3.125, 6.876]], "Si": [[6.861, 0.51, 5.765], [6.078, 8.43, 2.188], [2.433, 5.358, 0.151], [8.403, 5.456, 4.574], [10.405, 6.563, 1.329], [8.15, 0.221, 2.166], [7.559, 0.723, 8.898], [1.25, 3.341, 8.379], [3.162, 9.504, 8.095], [2.504, 1.079, 3.811], [0.749, 0.246, 1.616], [4.518, 9.491, 4.514], [1.356, 7.999, 9.731], [2.804, 4.21, 5.898], [10.055, 0.234, 4.198], [3.388, 4.308, 2.915], [2.065, 5.702, 7.734], [0.609, 4.821, 3.794], [6.851, 2.572, 0.73], [1.183, 0.626, 6.681], [9.883, 1.842, 10.472], [4.167, 7.274, 6.206], [6.528, 5.654, 7.032], [10.115, 7.329, 8.206], [4.568, 1.091, 2.185], [6.364, 2.937, 3.662], [6.872, 7.96, 4.991], [2.49, 2.594, 0.954], [9.326, 9.197, 5.888], [3.871, 1.377, 6.498], [9.062, 3.923, 1.968], [7.253, 2.821, 6.746], [6.329, 4.996, 2.177], [3.244, 9.472, 0.783], [9.603, 4.765, 9.702], [4.417, 6.727, 1.529], [9.48, 7.678, 3.276]]}}, "run_times": ["melt and quench on the learned potential PET-MAD-S 1.6 (with VASP's single points, to correct its pressure), 6 runs (98 to 102 atoms): 5,792 to 11,791 s each on 4 vCPUs (AMD EPYC).", "r²SCAN+rVV10 relaxation in VASP, 6 runs (98 to 102 atoms): 163 to 736 s each on 16 vCPUs (AMD EPYC, Intel Xeon).", "r²SCAN response to a field in VASP, 4 runs (98 to 102 atoms): 431 to 1,408 s each on 16 vCPUs (AMD EPYC, Intel Xeon).", "r²SCAN+rVV10 force constants in VASP, 4 runs (98 to 102 atoms): 517 to 703 s each on 16 vCPUs (AMD EPYC, Intel Xeon).", "r²SCAN+rVV10 elastic constants in VASP, 6 runs (98 to 102 atoms): 741 to 1,316 s each on 16 vCPUs (AMD EPYC, Intel Xeon).", "HSE06 levels in VASP, 4 runs (98 to 102 atoms): 126 to 173 s each on 16 vCPUs (AMD EPYC).", "r²SCAN optical spectrum in VASP, 4 runs (98 to 102 atoms): 423 to 564 s each on 16 vCPUs (AMD EPYC, Intel Xeon)."]}